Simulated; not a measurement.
{"formula": "Ni4Pt3Zn", "space_group": "Pmma", "property": "magnetic ground state among collinear orders", "method": {"name": "r²SCAN", "program": "dft", "known_error": "On metals of V to Ni other than oxides and halides in our tests, it told rightly whether a magnet has a net moment or is an antiferromagnet in 82 of 96, made strong magnets' net moments 14% too large on average, and gave moments to 13 of 22 that have no magnetic order. Its competing phases and elements may have used any of our builds. Put on one zero, their energies agreed within 0.13 meV per atom in nine of ten, but about one magnetic run in fifty ended in another state."}, "notes": ["The moments are spins alone, and a site's is that within a sphere whose radius is about 0.4 of its atom's shortest bond.", "A label such as Ni1 counts that element's sites, in the structure's order.", "The values with spin–orbit coupling rest on a further run, with no atom moved and the spins started along c. All the others leave it out.", "Moments that are too large can reverse the polarisation's sign, as they do in iron.", "In our tests r²SCAN made most magnetic metals' net moments too large, a few by over half. A weak moment can be several times too large, and even a large one may not be real."], "caution": "Some of these results are doubtful; see the notes after them.", "structure": {"cell": {"a": 8.565, "b": 5.323, "c": 4.5}, "sites": [["Ni", "4g", 0, 0.2502, 0], ["Ni", "4k", 0.25, 0.2485, 0.3414], ["Pt", "2c", 0, 0, 0.5], ["Pt", "2e", 0.25, 0, 0.8586], ["Pt", "2f", 0.25, 0.5, 0.849], ["Zn", "2d", 0, 0.5, 0.5]], "relaxed_in": "r²SCAN", "starting_structure": "a calculated one from the Alexandria database"}, "values": {"magnetic_order": "ferromagnetic", "kind_of_order_is_decided_in_this_method": true, "net_moment_μB_per_formula_unit": 3.59, "magnetisation_T": 0.41, "site_moments_μB": {"Ni1": 0.8, "Ni2": 0.77, "Pt1": 0.26, "Pt2": 0.29, "Pt3": 0.24, "Zn": -0.04}, "spin_polarisation_at_fermi_level_percent": -47, "with_spin_orbit": {"sizes_of_spin_moments_μB": {"Ni": 0.8, "Pt": 0.28}, "net_spin_moment_μB_per_formula_unit": 3.73}, "without_it_on_the_same_k_points": {"sizes_of_spin_moments_μB": {"Ni": 0.83, "Pt": 0.29}, "net_spin_moment_μB_per_formula_unit": 3.86}, "list_of_orders": [{"order": "parallel spins", "energy_meV_per_magnetic_atom": 0}, {"order": "spins opposed in none of the Ni1–Ni2 pairs at 2.64 Å, none of the Ni2–Ni2 pairs at 2.64 Å, half of the Ni1–Ni1 pairs at 2.66 Å, none of the Ni2–Pt2 pairs at 2.68 Å and none of the Ni1–Ni1 pairs at 4.50 Å", "energy_meV_per_magnetic_atom": 19.1}, {"order": "spins opposed in none of the Ni1–Ni2 pairs at 2.64 Å, none of the Ni2–Ni2 pairs at 2.64 Å, none of the Ni1–Ni1 pairs at 2.66 Å, all of the Ni2–Pt2 pairs at 2.68 Å and all of the Ni1–Ni1 pairs at 4.50 Å (0.2 μB on Pt)", "energy_meV_per_magnetic_atom": 41}]}, "ground_state": {"method": "r²SCAN", "program": "dft", "energy_above_hull_meV_per_atom": 54}, "notes_on_the_results": {"notes": ["By their coarse meshes of k-points, the list's energies can be several meV off.", "The polarisation is averaged over about 0.1 eV, and is negative since it favours the minority spin.", "This is the lowest state found from 38 collinear starts. The list's distances and energies, per Ni, are from rougher runs with fewer k-points, on the structure relaxed from parallel spins. With the full k-points, and relaxed only where that promised a gain, the best other state lies 21 meV per Ni higher. The list leaves out further states, from +44 up."]}}